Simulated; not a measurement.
{"formula": "Ce4O4Br3Cl", "space_group": "Amm2", "property": "effective masses", "method": {"name": "r²SCAN+rVV10 without spin–orbit coupling or phonons, as the bare bands' conductivity masses, averaged over each edge's carriers at 300 K", "program": "The DFT code and BoltzTraP2 26.3.1", "known_error": "We have no test on magnets or on bands as narrow as its holes', whose masses depend strongly on the functional, and whose real carriers often hop as small polarons."}, "notes": ["A carrier's mass is the harmonic mean over directions.", "The distance to the next band is the least at one k-point, among the states within 0.1 eV of the edge.", "A density-of-states mass is that of one band with both spins which would hold as many carriers.", "The moments are held in their order, which a real crystal may have lost at 300 K. Another order, even of nearly the same energy, can halve or double a heavy mass.", "Values are capped at 50 mₑ. A heavier mass is only rough, and the interpolation's noise can make it far too light.", "Coordinates of k are in the reciprocal axes of the conventional cell.", "The remaining notes are on the crystal's structure and ground state.", "r²SCAN leaves the 4f electron of trivalent Ce at the Fermi level, which can make an insulator a metal. A partly filled 4f shell has several states in r²SCAN, and a calculation can end in one that is up to 0.1 eV per atom above the lowest.", "Beside the open 4f shell of trivalent Ce, Eu or Yb, the gap in r²SCAN+rVV10 usually opens at the 4f levels, and was 4 to 8 times too narrow in our tests on five oxides.", "r²SCAN+rVV10 can choose the wrong magnetic order, or give one to a crystal that really has none."], "caution": "Some of these results are doubtful; see the notes after them.", "structure": {"cell": {"a": 4.084, "b": 8.156, "c": 14.548}, "sites": [["Ce", "2a", 0, 0, 0], ["Ce", "2a", 0, 0, 0.4961], ["Ce", "4e", 0.5, 0.2463, 0.6615], ["O", "2b", 0.5, 0, 0.0816], ["O", "2b", 0.5, 0, 0.5756], ["O", "4d", 0, 0.2482, 0.5795], ["Br", "2a", 0, 0, 0.2619], ["Br", "4e", 0.5, 0.2414, 0.8947], ["Cl", "2a", 0, 0, 0.7514]], "relaxed_in": "r²SCAN+rVV10", "starting_structure": "a guess, made by putting other elements into another crystal's structure, and relaxing or resizing it with learned potentials"}, "values": {"electron_mass_mₑ": 2.0, "electron_masses_by_direction_mₑ": {"along a": 1.5, "along b": 1.6, "along c": 4.3}, "electron_density_of_states_mass_mₑ": 1.2, "effective_density_of_conduction_states_at_300_K_per_cm3": 3.3e+19, "conduction_bottom_at": "Γ", "distance_to_the_next_conduction_band_of_its_spin_eV": 0.09, "distance_to_the_conduction_bottom_of_the_other_spin_eV": 0.53, "hole_mass_mₑ": 26, "hole_masses_by_direction_mₑ": {"along b": 11, "along a": 46, "along c": "over 50"}, "hole_density_of_states_mass_mₑ": 10, "effective_density_of_valence_states_at_300_K_per_cm3": 8.2e+20, "valence_top_at": "zone-boundary point k = (0, 0, 1)", "distance_to_the_next_valence_band_of_its_spin_eV": 0.02, "distance_to_the_valence_top_of_the_other_spin_eV": "over 3"}, "ground_state": {"method": "r²SCAN+rVV10", "program": "dft", "energy_above_hull_meV_per_atom": 4, "magnetic_order": "ferromagnetic", "kind_of_order_is_decided_in_this_method": false}, "notes_on_the_results": {"notes": ["The valence band comes within 0.02 eV of its top at Γ too.", "Holes, whose edge lies at the zone-boundary point k = (0, 0, 1): 10.7 mₑ along b, 46.4 along a and 1500 along c, with a harmonic mean of 26.0. Their band comes within 0.02 eV of that edge at Γ, where the gap counts as direct. Their density-of-states mass, that of one band with both spins which would hold as many carriers as all their valleys do, is 10.2 mₑ. At the edge's own wavevector, the next band of its spin lies 0.12 eV lower. Among the states within 0.1 eV of the edge, that vertical distance falls to about 0.02 eV. The other spin's edge lies about 3.10 eV lower.", "HSE06 puts a band edge in another valley, so the masses may differ from these.", "The gap of these bands, 0.45 eV, is well under HSE06's, 3.23, so their edges may be other states than the real ones, or have other shapes.", "The conduction band may be cerium's 4f, which r²SCAN misplaces.", "The remaining notes are on the crystal's structure and ground state.", "The crystal's strongest bonds, judged by their lengths, formed layers before its relaxation, and now form a three-dimensional network.", "The magnetic order is undecided, since the runs disagree on how the lowest states rank.", "The magnetic order is in doubt, since the runs that ranked the orders may have filled the orbitals differently."]}, "run_times": {"this_property": ["r²SCAN+rVV10 single point with band energies, 5 runs (12 atoms, 168 k-points, spin-polarised): from 3.8 min (bands at 46 k-points) to 6.1 min (bands at 320 k-points) on 16 vCPUs (Intel Xeon), summing to 25 min.", "BoltzTraP2, band interpolation and Boltzmann transport (12 atoms, 11 bands, 178 irreducible k-points): 5 s on 4 vCPUs (AMD EPYC).", "Together these used 6.6 vCPU-hours."]}}